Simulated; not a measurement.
{"material": "amorphous SiO₂/largely crystalline HfO₂ with an oxide layer of 75% Al and 25% Hg", "family": "dipole layers between amorphous silica and largely crystalline hafnia", "design": {"dopant": "Al", "codopant": "Hg", "share": 25}, "added_cations_1e14_per_cm2": {"Al": 5.44, "Hg": 1.81}, "method": "Learned potentials made this structure. NEP89 quenched the two films, and PET-MAD relaxed them, and then, with every mass set to 25 u, melted the middle of the stack at 5000 K, held it at 3200 K for 4.5 ps, cooled it to 1400 K in 9 ps and then to 100 K, and relaxed it. r²SCAN at 500 eV (PAW, Γ point, dipole correction) then relaxed it for up to 12 steps, towards 0.12 eV/Å. Atoms tagged 0 stayed where the potentials put them, and those tagged 2 moved as one body. The undoped stacks' and crystalline oxides' values were calculated beforehand in the DFT code, with the same PAW files. A threshold shift is the vacuum step of a blank, which is the same stack with a layer of HfO₂, less this stack's.", "check_against_measurements": "This method missed its check: for six elements, differences between mean shifts were 0.32 V off, where 0.25 was allowed and predicting no change gives 0.44. That supports a large change's direction, and not its size. The other quantities are unchecked. Measured with Al alone, in other stacks: +40 mV for each 10¹⁴/cm² (Suarez-Segovia et al., IEEE Electron Device Letters), and +0.12 V for 0.56 nm of its oxide (Zheng et al., IEEE Transactions on Electron Devices, 2022). No measured shift was compared for Hg.", "limits": "There is no silicon channel, gate metal or fixed charge, and the layer was put at the interface by hand. The potentials have no explicit long-range electrostatics. PET-MAD's energies favour large dipoles more than r²SCAN's do, so it probably exaggerates differences between layers. The slab's free faces can set its gap. The melt's height is fixed by an assumed volume for each oxide, which the added thickness mostly repeats.", "note": "This is one small glass. Its step scatters from glass to glass by 0.6 to 1.2 V, depending on the layer, so only the mean of many is a prediction. A state's shares are as the DFT code divides it among the atoms, and another division would give other shares.", "zero_of_the_shifts": "The blank only adds HfO₂ to HfO₂, which should shift nothing, yet its vacuum step lies 0.26 ± 0.05 V from that of the stack with no layer, for an unknown cause. So the zero of these shifts is unsure by about that much, and those from the blank were mostly more negative than the measured ones.", "threshold_shift_of_all_cells_V": {"mean": -0.363, "standard_error": 0.088, "cells": 101, "mean_from_the_stack_with_no_layer": -0.082}, "r2SCAN": {"vacuum_step_hafnia_less_silica_eV": -0.884, "slab_gap_eV": 1.248, "highest_filled_state_shares": {"O": 0.94, "Si": 0.01, "Hf": 0.02, "Al": 0.03, "Hg": 0.0}, "lowest_empty_state_shares": {"O": 0.44, "Si": 0.03, "Hf": 0.0, "Al": 0.01, "Hg": 0.52}, "threshold_shift_V": -0.941, "largest_force_left_eV_per_angstrom": 0.649, "dopants": {"Al": {"effective_coordination_number": 4.12, "oxygen_bond_angstrom": 1.782, "share_of_its_oxygens_on_Si": 0.19, "share_of_its_oxygens_on_Hf": 0.71}, "Hg": {"effective_coordination_number": 2.45, "oxygen_bond_angstrom": 2.121, "share_of_its_oxygens_on_Si": 1.0, "share_of_its_oxygens_on_Hf": 0.0}}, "Si_O_Si_bridges": 43, "oxygens_on_one_Si": 10, "O_O_bonds": 0}, "structure_from_the_learned_potentials": {"cell_angstrom": [10.5, 10.5, 29.0], "elements": "O Si O O O O O O Si Si O O O Si O O O Si O O Si O O O Si Si O Si Si Si Si O O O O O O Si Si O Si O Si O O O O O Si Si O O O Si O O O Si O O Si O Si O O Si Si O O O O O Hf O O O Hf O O O O O O O O O Hf O Hf O O O O O O O Hf O O O O O Hf O Hf O O O Hf O Hf Hf Hf O O O Hf O Hf Hf O O O Hf Hf O Hf O Hf O O Hf O O O Hf O Hf Hf Hf O Hf O O Al O Al Hg O O O O O O O Al Al Al O O Al Hg O", "tags": "1100001100011111010100011011000110001000100101011100010010010101011010002121112222112222121221221112211112122222121211112112212221221111121221111111111111111111111", "positions_angstrom": [[1.153, 1.296, 12.656], [0.78, 1.085, 9.484], [7.84, 9.416, 5.922], [8.157, 5.403, 7.711], [1.144, 0.239, 6.169], [3.814, 4.537, 5.909], [7.421, 8.876, 10.274], [6.783, 0.964, 9.946], [5.002, 1.686, 6.444], [2.759, 5.348, 6.872], [5.724, 2.92, 5.698], [4.844, 1.425, 12.267], [5.008, 9.756, 10.666], [4.773, 10.329, 12.178], [8.647, 5.098, 12.816], [5.882, 9.758, 13.228], [7.448, 3.324, 9.22], [9.844, 5.117, 11.711], [1.737, 1.59, 8.291], [3.248, 9.999, 12.572], [8.158, 5.497, 6.084], [0.932, 2.723, 5.971], [3.029, 6.828, 6.29], [9.283, 4.903, 10.171], [10.23, 8.148, 11.956], [9.995, 9.21, 8.974], [9.956, 8.587, 10.433], [1.139, 2.648, 11.7], [6.322, 9.556, 6.488], [4.019, 7.942, 6.906], [8.679, 4.283, 8.762], [5.312, 5.752, 10.244], [0.071, 6.561, 11.841], [1.177, 5.092, 6.771], [6.14, 9.698, 8.106], [0.122, 8.522, 5.926], [0.998, 9.024, 12.454], [4.744, 5.787, 8.768], [5.435, 4.437, 6.153], [9.903, 0.354, 9.024], [8.72, 5.138, 14.49], [5.652, 0.36, 5.828], [0.051, 3.935, 6.549], [4.162, 3.722, 13.054], [9.838, 3.474, 7.943], [5.132, 3.062, 10.39], [8.956, 8.503, 7.962], [1.682, 0.113, 10.442], [1.766, 10.37, 12.055], [6.181, 2.346, 9.366], [4.578, 7.365, 8.343], [5.369, 8.294, 6.074], [9.338, 4.465, 5.595], [6.266, 10.111, 14.8], [8.583, 6.984, 5.684], [2.973, 9.179, 6.815], [0.275, 2.32, 10.372], [1.333, 9.26, 6.772], [5.412, 1.902, 7.99], [2.677, 2.806, 11.212], [9.041, 8.372, 6.34], [6.521, 1.19, 14.978], [1.845, 1.586, 6.671], [7.652, 9.405, 15.379], [5.596, 4.886, 7.715], [4.215, 2.79, 11.705], [6.355, 9.91, 9.712], [3.397, 1.702, 6.262], [5.006, 6.541, 15.706], [3.217, 5.222, 8.455], [0.969, 8.95, 8.329], [6.674, 5.241, 5.454], [6.432, 7.755, 23.119], [9.443, 8.238, 17.475], [10.389, 6.017, 23.493], [1.386, 6.12, 19.754], [8.073, 9.526, 18.192], [6.683, 2.963, 19.614], [2.331, 9.513, 23.54], [5.136, 9.504, 23.489], [2.649, 4.258, 21.716], [10.43, 4.268, 21.53], [3.995, 9.368, 19.89], [4.988, 3.516, 15.572], [2.331, 6.007, 23.534], [7.905, 0.758, 21.728], [6.431, 0.756, 23.116], [7.577, 9.509, 23.546], [7.831, 4.495, 18.897], [10.436, 0.76, 21.533], [1.51, 2.62, 19.734], [10.381, 2.52, 23.484], [2.655, 0.758, 21.725], [2.198, 4.269, 15.239], [5.186, 7.75, 21.531], [7.908, 7.763, 21.735], [1.485, 0.762, 16.195], [3.476, 4.39, 18.006], [6.611, 8.076, 17.703], [5.178, 4.254, 21.523], [2.325, 2.512, 23.535], [0.391, 9.842, 15.409], [5.73, 1.164, 19.464], [9.088, 9.143, 19.903], [0.519, 4.278, 19.5], [10.438, 7.774, 21.54], [7.222, 4.737, 14.979], [7.902, 4.264, 21.723], [3.769, 6.007, 22.006], [7.572, 2.509, 23.534], [9.02, 6.013, 22.019], [1.181, 4.261, 23.113], [2.594, 6.12, 18.141], [5.184, 0.751, 21.528], [1.359, 9.24, 19.881], [5.134, 6.0, 23.485], [5.506, 7.813, 19.453], [10.08, 0.543, 18.38], [0.011, 7.756, 19.23], [9.392, 8.527, 15.118], [5.13, 2.508, 23.482], [9.147, 8.454, 13.102], [7.725, 0.986, 17.704], [1.187, 7.763, 23.123], [1.182, 0.762, 23.118], [3.968, 6.14, 19.842], [3.771, 9.508, 22.012], [7.577, 6.006, 23.544], [9.015, 2.513, 22.01], [6.477, 5.909, 19.613], [10.387, 9.521, 23.504], [3.766, 2.508, 22.005], [4.18, 2.452, 19.983], [9.112, 6.595, 15.08], [6.522, 9.724, 19.578], [6.47, 2.399, 16.517], [6.146, 4.497, 17.585], [6.427, 4.257, 23.111], [1.051, 0.711, 19.61], [9.024, 9.513, 22.024], [2.656, 7.76, 21.728], [4.909, 4.295, 19.322], [9.345, 3.024, 19.457], [9.29, 5.828, 19.691], [5.248, 8.012, 16.533], [5.149, 1.524, 17.656], [3.464, 3.22, 14.759], [5.443, 5.542, 12.804], [5.082, 9.496, 15.699], [2.808, 1.602, 15.087], [0.455, 4.01, 12.196], [0.804, 4.933, 17.575], [1.564, 7.885, 17.839], [4.036, 7.85, 17.889], [2.329, 0.184, 17.954], [9.282, 2.034, 17.812], [5.778, 5.055, 15.91], [0.696, 4.005, 16.021], [0.316, 2.331, 16.724], [9.842, 4.125, 14.968], [2.732, 9.067, 18.629], [6.578, 7.388, 11.432], [8.278, 3.385, 17.208]]}, "structure_after_r2SCAN": {"cell_angstrom": [10.5, 10.5, 29.0], "elements": "O Si O O O O O O Si Si O O O Si O O O Si O O Si O O O Si Si O Si Si Si Si O O O O O O Si Si O Si O Si O O O O O Si Si O O O Si O O O Si O O Si O Si O O Si Si O O O O O Hf O O O Hf O O O O O O O O O Hf O Hf O O O O O O O Hf O O O O O Hf O Hf O O O Hf O Hf Hf Hf O O O Hf O Hf Hf O O O Hf Hf O Hf O Hf O O Hf O O O Hf O Hf Hf Hf O Hf O O Al O Al Hg O O O O O O O Al Al Al O O Al Hg O", "tags": "1100001100011111010100011011000110001000100101011100010010010101011010002121112222112222121221221112211112122222121211112112212221221111121221111111111111111111111", "positions_angstrom": [[1.046, 1.315, 12.61], [0.76, 1.107, 9.471], [7.84, 9.416, 5.922], [8.157, 5.403, 7.711], [1.144, 0.239, 6.169], [3.814, 4.537, 5.909], [7.438, 9.086, 10.338], [6.755, 1.062, 9.978], [5.002, 1.686, 6.444], [2.759, 5.348, 6.872], [5.724, 2.92, 5.698], [4.755, 1.523, 12.11], [4.939, 9.836, 10.562], [4.721, 10.411, 12.09], [8.498, 5.285, 12.588], [5.892, 9.849, 13.05], [7.448, 3.324, 9.22], [9.832, 5.194, 11.626], [1.737, 1.59, 8.291], [3.216, 10.07, 12.535], [8.158, 5.497, 6.084], [0.932, 2.723, 5.971], [3.029, 6.828, 6.29], [9.275, 4.993, 10.099], [10.209, 8.16, 11.935], [9.995, 9.21, 8.974], [9.909, 8.528, 10.395], [1.015, 2.661, 11.658], [6.322, 9.556, 6.488], [4.019, 7.942, 6.906], [8.679, 4.283, 8.762], [5.385, 5.751, 10.276], [0.116, 6.581, 11.82], [1.177, 5.092, 6.771], [6.14, 9.698, 8.106], [0.122, 8.522, 5.926], [0.987, 9.032, 12.391], [4.744, 5.787, 8.768], [5.435, 4.437, 6.153], [9.903, 0.354, 9.024], [8.671, 5.302, 14.273], [5.652, 0.36, 5.828], [0.051, 3.935, 6.549], [4.056, 3.943, 12.74], [9.838, 3.474, 7.943], [5.024, 3.173, 10.231], [8.956, 8.503, 7.962], [1.666, 0.149, 10.425], [1.719, 10.401, 12.036], [6.148, 2.404, 9.334], [4.578, 7.365, 8.343], [5.369, 8.294, 6.074], [9.338, 4.465, 5.595], [6.243, 10.234, 14.622], [8.583, 6.984, 5.684], [2.973, 9.179, 6.815], [0.175, 2.334, 10.324], [1.333, 9.26, 6.772], [5.412, 1.902, 7.99], [2.54, 2.82, 11.111], [9.041, 8.372, 6.34], [6.448, 1.322, 14.741], [1.845, 1.586, 6.671], [7.615, 9.556, 15.261], [5.596, 4.886, 7.715], [4.089, 2.854, 11.524], [6.313, 10.048, 9.691], [3.397, 1.702, 6.262], [4.879, 6.684, 15.209], [3.217, 5.222, 8.455], [0.969, 8.95, 8.329], [6.674, 5.241, 5.454], [6.14, 7.783, 22.767], [9.227, 8.311, 17.163], [10.096, 6.044, 23.14], [1.125, 6.134, 19.433], [7.789, 9.583, 17.862], [6.388, 3.005, 19.227], [2.038, 9.54, 23.187], [4.843, 9.532, 23.136], [2.356, 4.285, 21.363], [10.137, 4.296, 21.177], [3.722, 9.368, 19.528], [4.903, 3.679, 15.168], [2.038, 6.035, 23.181], [7.612, 0.786, 21.376], [6.138, 0.783, 22.763], [7.284, 9.537, 23.193], [7.579, 4.561, 18.63], [10.143, 0.787, 21.18], [1.249, 2.641, 19.365], [10.088, 2.548, 23.131], [2.362, 0.785, 21.372], [1.952, 4.389, 14.891], [4.893, 7.777, 21.178], [7.615, 7.79, 21.382], [1.358, 0.902, 15.923], [3.324, 4.499, 17.527], [6.386, 8.036, 17.375], [4.886, 4.282, 21.171], [2.032, 2.539, 23.182], [0.35, 9.928, 15.136], [5.444, 1.188, 19.136], [8.814, 9.18, 19.55], [0.269, 4.301, 19.195], [10.145, 7.801, 21.187], [7.053, 5.147, 14.619], [7.609, 4.291, 21.37], [3.476, 6.034, 21.654], [7.279, 2.537, 23.182], [8.727, 6.04, 21.666], [0.888, 4.289, 22.76], [2.324, 6.158, 17.814], [4.892, 0.779, 21.176], [1.099, 9.276, 19.546], [4.841, 6.028, 23.132], [5.232, 7.829, 19.118], [9.815, 0.583, 18.018], [-0.24, 7.787, 18.947], [9.359, 8.617, 15.051], [4.837, 2.535, 23.129], [9.078, 8.47, 13.006], [7.426, 1.073, 17.496], [0.894, 7.79, 22.77], [0.889, 0.789, 22.765], [3.684, 6.168, 19.48], [3.478, 9.536, 21.659], [7.284, 6.033, 23.191], [8.722, 2.54, 21.657], [6.206, 5.928, 19.331], [10.094, 9.548, 23.151], [3.473, 2.536, 21.652], [3.902, 2.498, 19.622], [9.242, 6.633, 14.927], [6.234, 9.747, 19.204], [6.226, 2.47, 16.314], [5.952, 4.613, 17.266], [6.134, 4.284, 22.759], [0.753, 0.736, 19.301], [8.731, 9.54, 21.671], [2.363, 7.788, 21.375], [4.635, 4.331, 18.985], [9.071, 3.062, 19.134], [9.032, 5.881, 19.359], [5.032, 8.083, 16.199], [4.847, 1.579, 17.323], [3.282, 3.382, 14.565], [5.805, 5.202, 12.758], [5.022, 9.634, 15.473], [2.726, 1.748, 14.846], [0.327, 4.021, 12.15], [0.574, 4.963, 17.258], [1.307, 7.91, 17.514], [3.791, 7.874, 17.494], [2.097, 0.24, 17.657], [9.025, 2.093, 17.508], [5.575, 5.22, 15.678], [0.479, 4.055, 15.718], [0.104, 2.4, 16.417], [9.598, 4.093, 14.66], [2.463, 9.1, 18.287], [6.585, 7.342, 10.426], [8.041, 3.452, 16.876]]}, "run_times": ["melt and quench of 2 cells with the learned potential PET-MAD, 64 runs (163 atoms): 2,232 to 5,127 s each on 4 vCPUs (AMD EPYC, Intel Xeon).", "r²SCAN relaxation, 123 runs (163 atoms): 96 to 1,731 s each on 16 vCPUs (AMD EPYC, Intel Xeon).", "HSE06 single point, 3 runs (163 atoms): 412 to 767 s each on 16 vCPUs (AMD EPYC, Intel Xeon)."]}